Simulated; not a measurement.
{"formula": "CsRb2Tl3F6", "space_group": "C2/m", "property": "Bader charges", "method": {"name": "r²SCAN, with Bader's analysis of the density", "program": "our DFT code", "known_error": "In our tests on over 100 crystals, our DFT code's and VASP's mean charges of an element differed by 0.01 e in the median, and by about 0.3 e at most, in perchlorates, where our DFT code's match a calculation with all the electrons."}, "notes": ["A Bader charge is not an oxidation state: in a salt it's usually smaller, and in an alloy it also counts how the atoms share the space.", "Our own script averages the atoms' charges, and gives any maximum of the density on a bond between two like atoms of a non-metal or metalloid to those atoms.", "The values leave out spin–orbit coupling.", "The remaining notes are on the crystal's structure and ground state.", "Without spin–orbit coupling, the gap in r²SCAN of a halide of Tl or Pb is typically about 10% too narrow.", "With spin–orbit coupling a gap in r²SCAN is usually too narrow, so it needn't be nearer the real one than the gap without."], "values": {"mean_charges_e": {"Cs": 0.89, "Rb": 0.88, "Tl": 0.82, "F": -0.85}, "mean_basin_volumes_Å3": {"Cs": 34.2, "Rb": 25.5, "Tl": 29.9, "F": 16.6}}, "structure": {"cell": {"a": 17.598, "b": 3.985, "c": 8.035, "beta": 103.01}, "sites": [["Cs", "2a", 0, 0, 0], ["Rb", "4i", 0.332, 0, 0.6539], ["Tl", "2c", 0, 0, 0.5], ["Tl", "4i", 0.3294, 0, 0.1661], ["F", "4i", 0.1701, 0, 0.6001], ["F", "4i", 0.1806, 0, 0.1083], ["F", "4i", 0.4913, 0, 0.7302]], "relaxed_in": "r²SCAN", "starting_structure": "a calculated one from the Alexandria database"}, "ground_state": {"method": "r²SCAN", "program": "our DFT code", "energy_above_hull_meV_per_atom": 34, "magnetic_order": "none"}, "run_times": {"this_property": ["Our DFT code, r²SCAN single point with Bader charges (12 atoms, 160 k-points): 32 s on 4 vCPUs (Intel Xeon)."]}}